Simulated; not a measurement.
{"property": "XPS core-level shifts at a defect", "host": "quartz-type GeO₂", "formula": "GeO2", "space_group": "P3_121", "defect": "Al on a site of Ge next to P on a site of Ge", "symbol": "Al_Ge–P_Ge(0)", "charge": 0, "series": ["Core-level shifts of P in quartz-type GeO₂", "Core-level shifts of Al in quartz-type GeO₂", "Core-level shifts of the host's atoms around a guest on a site of Ge next to P on a site of Ge in quartz-type GeO₂"], "method": "Every value is calculated by DFT, and not measured, in the plane-wave PAW program VASP 6.6.1. The cell has 126 sites, on a lattice from r²SCAN in our DFT code, with one mean-value k-point, a cutoff of 410 eV, a finer grid for the density than usual and the PAW files Al_GW, Ge_d_GW, O and P_GW. The start is the lowest state of this charge in an earlier search of many sites, shapes and spins, in r²SCAN and HSE06. Its relaxation is in the meta-GGA r²SCAN, as a closed shell. That state's bonds, charges and core levels are used to choose at most three atoms, within 5.5 Å of the defect. On that structure, r²SCAN, the screened hybrid HSE06 and the GGA PBEsol give each one's binding energy as the difference of two total energies (ΔSCF), without and with a whole core hole. Its electron leaves the cell, the valence electrons relax, and the atoms and the other core electrons are held. The hole has no spin, and there is no spin–orbit coupling. Such an energy holds a constant of the PAW file, so only its shift is given, from a reference in the same supercell. Our own code aligns each cell with the perfect one by its far atoms' core levels, and takes out the potential of a charged defect's images, as Kumagai and Oba's point charges (Phys. Rev. B 89, 195205) in the crystal's calculated static permittivity. Bader charges are from critic2, with the smooth valence density summed in the whole density's basins, so they can differ from all-electron ones. The warm-ups start from neutral atoms' density, which in a charged cell draws a harmless warning from VASP's mixer (BRMIX).", "definitions": "A positive shift is to a higher binding energy. It's that between two peaks of one sample, with one Fermi level, in the limit of few defects. A defect that moves the Fermi level also moves all the peaks together, which isn't counted. A charged defect's own potential is counted, with no screening by free carriers or by a nearby defect of the other sign. The initial-state part is from the Kohn–Sham core level in the ground state, and the screening part is the rest, which is negative where the electrons screen the hole better than at the reference. The final state is the one that an SCF with a closed shell reached, and there are no satellites, widths or intensities. Few atoms lie beside a dilute defect, so a shift doesn't show that its peak could be seen. A small v is a vacancy.", "lab_check": "This method missed its lab check, whose mark was a mean miss of 25%. On 36 shifts of a host's atom with one or two known bonds changed, r²SCAN's mean miss was 0.63 eV, or 56% of the measured shifts' mean size (59% in HSE06 and 52% in PBEsol). Of the 34 that were measured at 0.3 eV or more, it gave 33 the right sign and 1 almost no shift, but it gave the smaller shift of Si–H in silicon the wrong sign. All are lines of O, C, Si, Ge or As, so no metal's line was checked, and none was measured at a lone defect in a bulk crystal. They are of the same bond at a surface, at an interface or in a film, where its strain, screening and charge differ. Our shift was too large in 13 of the 14 where our defect was charged (mostly O–H), and too small in 15 of the 22 where it was neutral. On 6 shifts between two forms of a guest, mostly in heavily doped or implanted samples, r²SCAN's mean miss was 2.55 eV (89%), with every sign right. Most of that miss is from two shifts in SiO₂ between forms of opposite charge, which it made about 2.5 times too large.", "known_error": "In our tests in r²SCAN, a cell about twice as large moved 35 shifts at 16 charged defects by a mean 0.02 eV (1.5% of their mean size) and at most 0.08, and 12 shifts at 6 neutral ones by a mean 0.04 eV (6%) and at most 0.15, at a deep defect in silicon. A cutoff of 600 eV with harder PAW files for the light elements moved 20 shifts by a mean 0.01 eV (0.7%). Like atoms' core levels in the perfect cells differ by up to 0.04 eV, and mostly by under 0.01, so a shift of under 0.1 eV means little. Searching 61 defects again, with three times the random moves, found a lower state at 7 of their 183 stable charges (4%).", "notes": ["In our tests on a few gas molecules, the frozen core of this PAW file for P made P 2p shifts about 8% larger than all-electron ΔSCF's in PySCF.", "In our tests on a few gas molecules, the frozen core of this PAW file for Al put two Al 2p shifts a mean 0.15 eV (12%) off all-electron ΔSCF's in PySCF."], "lines": [{"line": "P 2p", "atom": "P1", "which": "the defect's own P", "neighbours_in_r²SCAN": "4 O at 1.50 to 1.56 Å", "Bader_charge_in_r²SCAN_e": 3.82, "against": "the line of P_Ge(+1) in the same crystal", "shift_eV": {"r²SCAN": -0.88, "HSE06": -0.9, "PBEsol": -0.85}, "agreement_between_methods": "The three methods agree on the sign. They span 0.05 eV, or 6% of their mean size.", "parts_in_r²SCAN_eV": {"initial_state": -0.94, "screening": 0.06}, "alignment_and_images_included_in_r²SCAN_eV": -0.56, "reference_sites_in_r²SCAN": [{"neighbours": "4 O at 1.54 to 1.55 Å", "Bader_charge_e": 3.82}]}, {"line": "Al 2p", "atom": "Al2", "which": "the defect's own Al", "neighbours_in_r²SCAN": "4 O at 1.72 to 1.81 Å", "Bader_charge_in_r²SCAN_e": 2.51, "against": "the line of Al_Ge(-1) in the same crystal", "shift_eV": {"r²SCAN": 1.08, "HSE06": 1.1, "PBEsol": 1.06}, "agreement_between_methods": "The three methods agree on the sign. They span 0.04 eV, or 4% of their mean size.", "parts_in_r²SCAN_eV": {"initial_state": 1.02, "screening": 0.06}, "alignment_and_images_included_in_r²SCAN_eV": 0.57, "reference_sites_in_r²SCAN": [{"neighbours": "4 O at 1.75 Å", "Bader_charge_e": 2.5}]}, {"line": "O 1s", "atom": "O3", "which": "the O whose bonds the defect changes most, or one of several such, which is on or near a site of its own, 1.5 Å from the nearest part of the defect", "neighbours_in_r²SCAN": "1 P at 1.50 Å and 1 Al at 1.81 Å", "Bader_charge_in_r²SCAN_e": -1.57, "against": "the line of O in the perfect crystal", "shift_eV": {"r²SCAN": 0.73, "HSE06": 0.69, "PBEsol": 0.68}, "agreement_between_methods": "The three methods agree on the sign. They span 0.05 eV, or 7% of their mean size.", "parts_in_r²SCAN_eV": {"initial_state": -0.04, "screening": 0.77}, "alignment_and_images_included_in_r²SCAN_eV": 0.01, "reference_sites_in_r²SCAN": [{"neighbours": "2 Ge at 1.75 to 1.76 Å", "Bader_charge_e": -1.26}]}], "structure_in_r²SCAN": {"shape": "One P lies on a 4-fold site of Ge, with 4 O at 1.50 to 1.56 Å. One Al lies on a 4-fold site of Ge, with 4 O at 1.72 to 1.81 Å. Those two atoms are 3.11 Å apart.", "largest_force_eV_per_Å": 0.03, "triplet_above_the_closed_shell_at_this_structure_and_k_point_eV": 4.39, "nearest_and_most_shifted_atoms": {"columns": "atom, x, y and z (Å from the defect's middle), Bader charge (e), and initial-state shift (eV; Al 2p, Ge 2p, O 1s and P 2p) from its own site in the perfect crystal, or for one of the defect's own atoms from its reference", "rows": ["P1 -1.222 -0.207 -0.939 +3.82 -0.94", "Al2 1.222 0.207 0.939 +2.51 +1.02", "O3 0.181 -0.381 -0.424 -1.57 -0.04", "O4 -1.791 -1.563 -1.433 -1.45 +0.90", "O5 -2.095 0.359 0.216 -1.45 +0.83", "O6 -1.317 0.758 -2.160 -1.45 +0.90", "O7 2.831 0.381 0.346 -1.41 -1.30", "O8 0.595 1.741 1.444 -1.40 -1.28", "O9 1.064 -0.922 2.253 -1.40 -1.26", "Ge10 -0.304 2.100 -2.796 +2.53 +0.47", "Ge11 -0.343 2.122 2.827 +2.51 -0.47", "Ge12 -2.800 -2.140 -2.813 +2.54 +0.51", "Ge13 -3.737 0.136 0.890 +2.54 +0.47", "Ge14 2.089 -2.180 2.797 +2.51 -0.45", "Ge15 3.755 -0.277 -0.934 +2.52 -0.47", "O16 0.682 2.489 -1.417 -1.25 +0.12"]}, "references": {"Al_Ge(-1)": "One Al lies on a 4-fold site of Ge, with 4 O at 1.75 Å.", "P_Ge(+1)": "One P lies on a 4-fold site of Ge, with 4 O at 1.54 to 1.55 Å."}, "primitive_cell_Å": ["4.9873 0.0000 0.0000", "-2.4936 4.3191 0.0000", "0.0000 0.0000 5.6746"], "supercell_matrix": [[0, 1, -2], [2, -1, 0], [-3, -2, 0]], "nearest_image_Å": 12.4}, "run_times": ["r²SCAN relaxation in VASP, with core levels and a triplet's single point, 3 runs (126 atoms): 945 to 1,885 s each on 16 vCPUs (AMD EPYC).", "r²SCAN relaxation of the perfect cell in VASP, with core levels (126 atoms): 855 s on 16 vCPUs (AMD EPYC).", "r²SCAN single point in VASP, and its Bader charges in critic2, 4 runs (126 atoms): 402 to 512 s each on 16 vCPUs (AMD EPYC, Intel Xeon).", "r²SCAN single points without a core hole and with each, in VASP, from a semilocal warm-up, 4 runs (126 atoms): 513 to 1,134 s each on 16 vCPUs (AMD EPYC, Intel Xeon).", "HSE06 single point without a core hole, in VASP, from a semilocal warm-up, 4 runs (126 atoms): 1,114 to 1,956 s each on 16 vCPUs (AMD EPYC, Intel Xeon).", "HSE06 single point with a core hole, in VASP, from a semilocal warm-up, 6 runs (126 atoms): 1,002 to 1,567 s each on 16 vCPUs (AMD EPYC, Intel Xeon).", "PBEsol single points without a core hole and with each, in VASP, from a semilocal warm-up, 4 runs (126 atoms): 282 to 490 s each on 16 vCPUs (AMD EPYC, Intel Xeon).", "PBEsol single point without a core hole, in VASP, from a semilocal warm-up (126 atoms): 123 s on 16 vCPUs (AMD EPYC)."]}